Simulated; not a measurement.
{"subject": "Diffusion of one Co adatom on Ag(111) under 3% of biaxial tension", "series": ["Adatoms on Ag(111) under 3% of biaxial tension, in which the adatom changes", "Co adatoms on Ag(111), under strain, in which the biaxial strain changes"], "substrate": "The cell has Ag₆₄ and one adatom, in 11.88 × 11.88 Å at 60°, and is 22.6 Å high. It was cut from the fcc crystal (a = 4.077 Å in r²SCAN+rVV10), with close-packed rows along x, and its lowest 32 atoms are held. The clean slab was relaxed in each semilocal method, also from one random shake, which found nothing lower by over 0.02 eV. No other reconstruction was tried, whatever the real face does.", "method": {"r²SCAN+rVV10": "Plane-wave PAW in the DFT code, with a cutoff of 510 eV (the middle of a smooth one), 3 × 3 k-points centred on Γ, Gaussian smearing of 0.15 eV extrapolated to zero, and a dipole correction. Spin is collinear, with a free moment. Each site and saddle is converged to 0.03 eV/Å on DFT's own forces, and each saddle's DFT curvature along its path is negative or nearly zero, unless a doubt says otherwise. Forces had an SCF tolerance of 1e-6 eV an atom, which is looser than the default. Each energy had the default, and the program's search for lower electronic states.", "PBEsol": "Converged in the same way at its own lattice constant (-0.6%), with a cutoff of 420 eV. Its points began at r²SCAN+rVV10's, and it had no search of its own for other sites or paths.", "RPBE": "Converged in the same way at its own lattice constant (+3.3%), with a cutoff of 420 eV. Its points began at r²SCAN+rVV10's, and it had no search of its own for other sites or paths.", "search": "The learned potential PET-OMat-S v1.0.0, corrected to this case's 13 r²SCAN+rVV10 points, proposed the structures. From 6 unlike places it found 2 sites and traced 1 path between sites, and 4 exchanges with one surface atom, of which DFT followed the lowest if it came within about 0.6 eV of the hops. Every energy here is DFT's, but which sites a saddle joins, and the stability of each point in other directions, rest on that corrected potential. An exchange that DFT didn't follow can still end far below the adatom's lowest site.", "left_out": "The energies have no zero-point or thermal part, and no spin–orbit coupling. The cell is neutral, and the surface has no defects but those named."}, "known_errors": ["No measurement on a strained, capped, alloyed or partly covered metal was compared. Against 87 measured barriers on flat faces, mostly of metals, r²SCAN+rVV10's median error is 26% (0.08 eV), more often too high than too low, which misses our mark of 20%. Between cases that share an adatom or a substrate and differ by over 0.1 eV, it has the right order in 169 of 186 pairs, with a mean error of 47% of the mean difference. The measurements have errors too, and those of different laboratories sometimes differ severalfold. On the 67 that all three have, the median errors are 25% in r²SCAN+rVV10, 26% in PBEsol and 19% in RPBE.", "Against 26 measured adsorption energies of metal atoms, nearly all on metals, r²SCAN+rVV10's median error is 26% (0.53 eV; always guessing the measured median gives 15%), and it binds too strongly in 21. That misses our mark of 10%.", "A harder search from other starts, begun on another potential, was made for 24 random cases of this sort. It changed none of 31 barriers by over 0.03 eV, and 2 more had a value in only one of the searches. Rearranged structures are only met by chance, and it met one over 0.1 eV below the usual search's lowest in 1 of those cases. In one its lowest site was 1.6 eV (20%) higher.", "In 15 random cases on flat metals, two more layers with a finer k-mesh and more vacuum changed barriers by a mean of 0.01 eV (2% of their mean size) and at most 0.03 eV, and adsorption energies by a mean of 0.04 eV (1% or less of their mean size) and at most 0.14 eV. In 1 case the larger cell gave no barrier. In one more the two cells' lowest sites were unlike structures, 2.8 eV apart.", "In 11 random cases on flat metals, a wider cell changed barriers by a mean of 0.01 eV (3% of their mean size) and at most 0.07 eV, and adsorption energies by a mean of 0.04 eV (1% of their mean size) and at most 0.11 eV. In one more the two cells' lowest sites were unlike structures, 1.1 eV apart."], "meanings": "An adsorption energy is from the clean slab and the free atom, and is negative where the atom binds. A barrier for hopping is the highest saddle on the lowest route that was found from the adatom's lowest site to a copy of it, less that site's energy. A structure counts as rearranged, and not as a site, if an atom of the slab has left its place, or if the adatom lies over 2 Å below where it would touch the slab from above (by covalent radii).", "energies_eV": {"barrier for hopping, in the easiest direction": {"r²SCAN+rVV10": 0.048, "PBEsol": 0.06, "RPBE": 0.037}, "adsorption energy": {"r²SCAN+rVV10": -2.627, "PBEsol": -2.764, "RPBE": -1.909}}, "agreement_between_methods": ["The barrier for hopping spans 0.023 eV among these 3 methods, or 48% of their mean size.", "The adsorption energy spans 0.855 eV among these 3 methods, or 35% of their mean size.", "They agree on the sign of each energy that more than one of them gives."], "rates_per_second": {"about": "At 25, 100, 250 and 400 °C, for crossing one copy of that saddle from the site that its barrier counts from, by transition-state theory with no tunnelling or recrossing. Every method takes r²SCAN+rVV10's prefactors, which treat the adatom alone, on a held slab, as a quantum harmonic oscillator. The prefactors haven't been checked against measurements, and an error of 0.1 eV in a barrier changes a rate 49-fold at 25 °C and 5.6-fold at 400 °C.", "hopping, in the easiest direction": {"prefactor": "2.3e12, 2.3e12, 2.3e12, 2.3e12 (from vibrations of 3.1, 3.1 and 5.0 THz at the site, and 4.2 and 4.9 THz across the saddle)", "note": "The barrier is under 3 kT from 25 °C in r²SCAN+rVV10, PBEsol and RPBE. The motion is then no longer by separate hops, and the rate is only a scale.", "r²SCAN+rVV10": "3.5e11, 5.1e11, 7.8e11, 9.9e11", "PBEsol": "2.2e11, 3.5e11, 6.0e11, 8.0e11", "RPBE": "5.4e11, 7.2e11, 1.0e12, 1.2e12", "fastest_over_slowest": "2.4, 2, 1.7, 1.5"}}, "routes_in_r²SCAN+rVV10": {"barrier for hopping, in the easiest direction": "Routes of this height span the whole plane. On the corrected potential one of them has 2 moves, of 1.7 and 1.7 Å, and advances by (-1.5, 2.6) Å."}, "sites_and_saddles_in_r²SCAN+rVV10": {"lowest site": {"place": "an fcc hollow (above no atom of the second layer)", "nearest_neighbours_A": "3 Ag at 2.56", "height_over_the_clean_slab's_outermost_atom_A": 1.82, "most_displaced_atom_of_the_slab": "Ag, by 0.09 Å", "adatom's_Bader_charge_e": 0.19, "adatom's_Hirshfeld_moment_muB": 2.16, "cell's_moment_muB": 2.14, "change_in_the_work_function_eV": -0.17, "atoms_around_the_adatom_A": "Co 0.00 0.00 0.00; Ag -1.56 -0.90 -1.81; Ag 0.00 1.80 -1.81; Ag 1.57 -0.90 -1.81; Ag -2.95 1.70 -1.79; Ag 0.00 -3.41 -1.79; Ag 2.96 1.70 -1.79"}, "saddle of the hop": {"energy_over_the_lowest_site_eV": 0.048, "place": "a bridge", "nearest_neighbours_A": "2 Ag at 2.50, 1 Ag at 2.89, 1 Ag at 2.98", "height_over_the_clean_slab's_outermost_atom_A": 1.78, "most_displaced_atom_of_the_slab": "Ag, by 0.22 Å", "adatom's_Bader_charge_e": 0.19, "adatom's_Hirshfeld_moment_muB": 2.17, "cell's_moment_muB": 2.12, "change_in_the_work_function_eV": -0.16, "adatom's_rough_share_of_the_motion_along_the_path": 0.96, "atoms_around_the_adatom_A": "Co 0.00 0.00 0.00; Ag -0.79 -1.50 -1.84; Ag 0.91 1.43 -1.84; Ag -2.04 1.18 -1.67; Ag 2.14 -1.23 -1.68; Ag -0.66 0.39 -4.06"}, "other site 1": {"energy_over_the_lowest_site_eV": 0.002, "place": "an hcp hollow (above an atom of the second layer)", "nearest_neighbours_A": "3 Ag at 2.56", "height_over_the_clean_slab's_outermost_atom_A": 1.82, "most_displaced_atom_of_the_slab": "Ag, by 0.09 Å", "adatom's_Bader_charge_e": 0.19, "adatom's_Hirshfeld_moment_muB": 2.16, "cell's_moment_muB": 2.13, "change_in_the_work_function_eV": -0.17, "atoms_around_the_adatom_A": "Co 0.00 0.00 0.00; Ag 0.00 -1.80 -1.81; Ag -1.56 0.90 -1.81; Ag 1.56 0.90 -1.81; Ag -2.96 -1.71 -1.80; Ag 0.00 3.41 -1.80; Ag 2.96 -1.71 -1.80; Ag 0.00 0.00 -4.09"}}, "clean_surface": {"work_function_eV": {"r²SCAN+rVV10": 4.41, "PBEsol": 4.49, "RPBE": 4.13}, "top_layer's_d_band_centre_from_the_Fermi_level_eV": {"r²SCAN+rVV10": {"Ag": -4.35}}}, "free_atom": {"moment_muB": {"r²SCAN+rVV10": 3.0, "PBEsol": 3.0, "RPBE": 3.0}}, "run_times": ["r²SCAN+rVV10 relaxation of a bulk metal in the DFT code (1 atoms): 8 s on 8 vCPUs (AMD EPYC).", "r²SCAN+rVV10 relaxation of a clean slab (64 atoms): 330 s on 16 vCPUs (AMD EPYC).", "search for sites and paths on the learned potential PET-OMat-S v1.0.0 (65 atoms): 86 s on 8 vCPUs (Intel Xeon).", "r²SCAN+rVV10 single points that steer the search in the DFT code, 5 runs (65 atoms): 752 to 1,727 s each on 16 vCPUs (AMD EPYC 9755, Intel Xeon, Intel Xeon 6975P-C).", "search for sites and paths on the learned potential PET-OMat-S v1.0.0, corrected to the DFT points so far, 3 runs (65 atoms): 60 to 133 s each on 8 vCPUs (AMD EPYC, Intel Xeon).", "r²SCAN+rVV10 points that settle a minimum, and its search for lower states, in the DFT code, 2 runs (65 atoms): 880 to 1,023 s each on 16 vCPUs (AMD EPYC, Intel Xeon).", "r²SCAN+rVV10 points that settle a saddle, and its search for lower states, in the DFT code (65 atoms): 2,102 s on 16 vCPUs (AMD EPYC).", "r²SCAN+rVV10 single point of a clean slab, with the search for lower states, in the DFT code (64 atoms): 635 s on 16 vCPUs (Intel Xeon 6975P-C).", "r²SCAN+rVV10 states of a free atom in the DFT code (1 atoms): 152 s on 8 vCPUs (AMD EPYC).", "r²SCAN+rVV10 single points for the adatom's vibrations in the DFT code, 2 runs (65 atoms): 1,633 to 3,623 s each on 16 vCPUs (AMD EPYC, Intel Xeon).", "PBEsol relaxation of a bulk metal in the DFT code (1 atoms): 8 s on 8 vCPUs (AMD EPYC).", "PBEsol relaxation of a clean slab, 2 runs (64 atoms): 21 to 232 s each on 16 vCPUs (AMD EPYC).", "PBEsol single point of a clean slab, with the search for lower states, in the DFT code (64 atoms): 393 s on 16 vCPUs (Intel Xeon).", "PBEsol states of a free atom in the DFT code (1 atoms): 26 s on 8 vCPUs (AMD EPYC).", "PBEsol points that settle a minimum, and its search for lower states, in the DFT code, 2 runs (65 atoms): 299 to 790 s each on 16 vCPUs (AMD EPYC, Intel Xeon).", "PBEsol points that settle a saddle, and its search for lower states, in the DFT code (65 atoms): 1,018 s on 16 vCPUs (Intel Xeon).", "RPBE relaxation of a bulk metal in the DFT code (1 atoms): 8 s on 8 vCPUs (AMD EPYC).", "RPBE relaxation of a clean slab, 2 runs (64 atoms): 19 to 637 s each on 16 vCPUs (AMD EPYC, Intel Xeon).", "RPBE single point of a clean slab, with the search for lower states, in the DFT code (64 atoms): 309 s on 16 vCPUs (Intel Xeon).", "RPBE states of a free atom in the DFT code (1 atoms): 30 s on 8 vCPUs (AMD EPYC).", "RPBE points that settle a minimum, and its search for lower states, in the DFT code, 2 runs (65 atoms): 435 to 608 s each on 16 vCPUs (AMD EPYC, Intel Xeon).", "RPBE points that settle a saddle, and its search for lower states, in the DFT code (65 atoms): 1,744 s on 16 vCPUs (Intel Xeon)."]}